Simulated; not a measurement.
{"material": "amorphous C₇₈H₂₂ at 2.661 g/cm³", "nominal_atomic_percent": {"C": 78.0, "H": 22.0}, "how_its_cells_were_made": "Learned potentials (NEPs) cooled 6 melts of about 118 atoms (starting temperature 4000 K) at 8.8 to 35 K/ps, at the stated density. Of several coolings of each, the amorphous one of lowest energy was annealed by the learned potential PET-MAD. The amorphous ones were 5 from NEP89. VASP, in r²SCAN+rVV10 without spin, then relaxed each glass's atoms at 0 K. Springs hindered gas molecules from forming while it was hot. The density is an input. So fast a quench leaves far more dangling bonds than a real film has, and the composition may really crystallise or unmix.", "remarks": ["Some of these results are doubtful; see the notes after them."], "cell": "Number 5 of 5. One cell's values scatter about the glass's.", "atoms_in_the_cell": {"C": 92, "H": 26}, "structure": {"method": "A learned potential's quench, last relaxed in r²SCAN+rVV10 by our DFT code.", "cubic_cell_side_angstrom": 8.904, "positions_angstrom": {"C": [[7.42, 6.51, 8.36], [5.84, 2.19, 2.59], [6.39, 4.1, 5.63], [7.8, 7.2, 3.76], [8.82, 8.76, 7.75], [1.88, 6.57, 7.73], [6.18, 3.79, 4.18], [0.66, 3.06, 2.93], [8.16, 1.12, 7.33], [7.22, 0.85, 6.32], [0.9, 6.8, 6.64], [6.79, 4.18, 0.96], [8.52, 5.68, 2.12], [8.65, 3.25, 5.22], [6.9, 2.96, 1.95], [7.79, 7.94, 8.69], [7.54, 8.64, 5.46], [2.62, 1.7, 0.1], [5.51, 5.15, 7.82], [0.91, 8.71, 0.03], [6.52, 8.59, 8.89], [2.32, 2.01, 7.57], [1.8, 3.98, 1.22], [0.09, 2.18, 0.52], [3.79, 6.23, 5.66], [3.09, 2.57, 2.55], [8.54, 3.32, 3.85], [5.26, 1.57, 4.91], [2.98, 1.3, 6.66], [4.05, 0.92, 4.39], [5.79, 1.08, 6.03], [0.96, 2.65, 5.73], [3.83, 0.31, 7.31], [2.89, 5.1, 5.99], [5.13, 1.51, 0.47], [6.85, 7.86, 4.56], [2.57, 5.21, 7.49], [2.71, 7.01, 3.74], [3.77, 1.18, 2.84], [5.45, 7.42, 4.52], [6.07, 6.21, 2.4], [6.39, 3.84, 8.41], [4.96, 1.45, 1.98], [1.3, 6.86, 3.46], [4.94, 8.83, 6.41], [5.41, 7.67, 0.08], [8.81, 4.79, 7.56], [5.79, 5.42, 1.18], [7.45, 6.4, 2.69], [0.43, 3.43, 1.4], [8.26, 4.66, 1.08], [1.31, 4.23, 7.67], [7.3, 6.32, 6.86], [5.08, 6.75, 3.2], [4.37, 8.4, 5.0], [5.15, 2.87, 8.65], [6.08, 5.54, 6.41], [7.59, 3.5, 6.07], [2.22, 2.73, 4.87], [6.01, 6.26, 8.83], [1.94, 7.49, 8.72], [1.18, 2.83, 7.19], [8.52, 5.54, 8.79], [3.71, 6.52, 2.92], [4.06, 3.74, 0.36], [0.07, 8.5, 5.18], [2.81, 1.36, 5.17], [8.68, 8.3, 0.99], [3.96, 4.91, 8.3], [3.29, 3.79, 5.34], [2.0, 5.23, 1.74], [6.04, 2.31, 4.02], [8.1, 0.46, 1.95], [8.69, 2.4, 7.92], [3.2, 7.47, 5.06], [7.66, 1.68, 1.16], [3.28, 5.97, 1.6], [2.91, 2.97, 0.99], [2.98, 7.38, 0.87], [4.3, 5.11, 0.9], [1.33, 1.12, 0.63], [6.5, 0.99, 0.33], [0.94, 5.9, 2.45], [4.18, 8.14, 0.43], [5.12, 6.3, 5.58], [0.22, 7.47, 4.11], [8.62, 5.85, 6.46], [3.96, 0.68, 8.81], [7.34, 3.75, 3.24], [0.63, 8.23, 6.54], [1.9, 2.78, 3.39], [7.78, 3.56, 7.53]], "H": [[3.23, 8.31, 7.35], [3.11, 0.39, 2.5], [8.83, 0.7, 2.72], [1.39, 4.11, 8.74], [7.05, 1.9, 4.18], [7.23, 0.03, 2.44], [0.47, 6.11, 0.13], [2.44, 7.91, 5.64], [2.06, 0.65, 4.84], [5.36, 4.34, 3.73], [5.52, 8.02, 6.83], [3.81, 4.11, 4.45], [0.09, 7.48, 1.59], [4.79, 2.62, 7.66], [3.83, 3.31, 2.87], [1.57, 8.75, 6.64], [0.41, 0.53, 4.73], [4.01, 3.25, 5.95], [1.96, 5.28, 5.45], [7.52, 4.76, 3.01], [5.6, 3.55, 6.14], [0.69, 1.6, 5.71], [8.66, 5.46, 5.46], [2.56, 7.96, 1.69], [1.42, 6.6, 5.73], [1.47, 0.96, 1.7]]}}, "density": {"method": "It's an input.", "g_per_cm3": 2.66}, "pressure": {"method": "The static pressure at that density, in r²SCAN+rVV10 by our DFT code.", "known_error": "It was within 1.5 GPa of VASP's in 19 films. It depends on the quench, and isn't a prediction of a deposited film's stress.", "caution": "Some of these results are doubtful; see the notes after them.", "gpa": 12.3, "notes_on_the_results": {"caution": ["At this density the quenched network is strongly compressed, so the values below aren't those of a film that is free of stress."]}}, "thermal_conductivity": {"method": "Calculated by the harmonic theory of Allen and Feldman, in r²SCAN+rVV10 without spin, by our plane-wave PAW DFT code. That relaxed the cell's atoms again at its volume, to 0.003 eV/Å, and found its force constants by perturbation theory, at 500 eV and the k-point (¼, ¼, ¼). They were interpolated to 4×4×4 wavevectors. The long-ranged forces of the Born charges are left out in this cell, and the levels there are smeared by 0.05 eV. A mode's diffusivity sums its couplings to the others by the heat flux, and we gave that sum's delta function a Gaussian's standard deviation of 2.9 meV, which is four spacings of the lower half of the modes. The modes have Bose–Einstein statistics, and the structure is frozen at every temperature. Anharmonicity, the long free paths of sound waves, any electrons' heat and a film's interfaces are left out.", "known_error": "It failed its check, and can read far too low. For 17 films of silicon nitride, silicon and carbon at room temperature, it gave a median 0.7 of the measured value, and 0.4 to 1.0 for eight in ten. It told them apart no better than one constant does. Hydrogenated silicon came out at a third of the measured value, and a bulk diamond-like carbon at under a tenth. Three carbon films read 0.8 to 1.5 at room temperature, and 0.4 to 0.9 at 100 K.", "cautions": ["Some of these results are doubtful; see the notes after them."], "at_300_k_w_per_m_k": 1.86, "along_x_y_and_z_at_300_k_w_per_m_k": [2.37, 1.47, 1.74], "by_temperature_w_per_m_k": {"100 K": 0.418, "150 K": 0.8, "200 K": 1.19, "250 K": 1.55, "300 K": 1.86, "400 K": 2.35, "500 K": 2.68, "600 K": 2.9}, "notes_on_the_results": {"cautions": ["In this cell, halving or doubling the Gaussian changes the value at 300 K by 12%.", "In this cell, halving or doubling the Gaussian changes the value at 100 K by 37%.", "Its response to a field was very uneven, or off by over 10% by the program's estimate, so it was run again without the field."]}}, "notes_on_the_results": {"remarks": ["1 of the 6 melts ended with crystallites or stacked layers, and is left out."]}, "run_times": ["r²SCAN+rVV10 relaxation, perturbation theory with a field and Allen–Feldman sums in our DFT code (118 atoms): 434 s on 16 vCPUs (AMD EPYC).", "r²SCAN+rVV10 relaxation, perturbation theory and Allen–Feldman sums in our DFT code (118 atoms): 397 s on 16 vCPUs (AMD EPYC)."]}